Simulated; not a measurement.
{"formula": "Bi12NiO20", "space_group": "C2", "property": "lattice thermal conductivity", "of": {"temperature_K": 300}, "method": {"name": "the phonons' Boltzmann equation with three-phonon, four-phonon and isotope scattering but none by electrons or spins, and wave-like tunnelling between branches, on forces from r²SCAN+U", "program": "The DFT code, phono3py 4.13 and FourPhonon 1.3, with our own scripts for the force constants", "known_error": "Our test against measurement left out runs that failed such a check."}, "notes": ["The crystal is taken as perfectly ordered, and any mixing of its elements on one kind of site, as in a solid solution, would usually lower the conductivity, and greatly if their masses differ widely.", "The forces are those of the ferromagnetic state that was calculated, at 0 K. Heat that the spins carry is left out, and so is their scattering of phonons. That scattering would lower the lattice's part, above all where the spins are disordered. In r²SCAN+U the crystal has no gap, or one of under 0.1 eV. Heat that electrons carry, which is most of a good metal's, is left out, and so is their scattering of phonons. In our test, InAs, InSb and black phosphorus, whose calculated gaps are under 0.1 eV, came within 13% of their measured conductivities. Cu, TiC and θ-TaN came within 15% of the lattice's part in published calculations that have that scattering, but W was 4 times as high. Al was about 2 to 3.5 times as high as published even without it. TiN, HfN, TaC and NbC, which were checked for their high values, were 4 to 9 times as high as published lattice parts.", "An element's sites are numbered in the order in which the structure lists them.", "The supercells' electrons are smeared by 0.2 eV, which weakens any anomaly that comes from the Fermi surface.", "Wavevectors q are in the reciprocal axes of the conventional cell.", "The vibrations are calculated without spin–orbit coupling, which can shift them with such heavy atoms.", "The remaining notes are on the crystal's structure and ground state.", "The ground state's band edges weren't searched for again with spin–orbit coupling, so its gap with that may be too wide. The ground state's two gaps alone don't show whether spin–orbit coupling has inverted the bands.", "In our tests on oxides, the gap in r²SCAN with a U missed measured ones by 0.5 eV on average, and was about as often too wide as too narrow.", "r²SCAN+U can choose the wrong magnetic order, or give one to a crystal that really has none."], "caution": "Some of these results are doubtful; see the notes after them.", "structure": {"cell": {"a": 14.282, "b": 10.22, "c": 10.158, "beta": 134.62}, "sites": [["Bi", "4c", 0.0104, 0, 0.8365], ["Bi", "4c", 0.0189, 0.3633, 0.1971], ["Bi", "4c", 0.1706, 0.6741, 0.4876], ["Bi", "4c", 0.1824, 0.0138, 0.6674], ["Bi", "4c", 0.1819, 0.7061, 0.865], ["Bi", "4c", 0.1832, 0.368, 0.6988], ["Ni", "2a", 0, 0.6914, 0], ["O", "4c", 0.0114, 0.4369, 0.6442], ["O", "4c", 0.0141, 0.9421, 0.3821], ["O", "4c", 0.0966, 0.7984, 0.208], ["O", "4c", 0.1148, 0.5979, 0.0163], ["O", "4c", 0.1274, 0.1827, 0.8802], ["O", "4c", 0.1387, 0.2063, 0.3913], ["O", "4c", 0.1944, 0.8885, 0.9982], ["O", "4c", 0.1949, 0.4978, 0.3896], ["O", "4c", 0.2494, 0.3245, 0.2374], ["O", "4c", 0.2486, 0.5584, 0.7356]], "relaxed_in": "r²SCAN+U (U = 2.4 eV on Ni)", "starting_structure": "a calculated one from the Alexandria database"}, "values": {"conductivity_W_per_m_K": null}, "ground_state": {"method": "r²SCAN+U", "program": "dft", "energy_above_hull_meV_per_atom": 45, "magnetic_order": "ferromagnetic"}, "notes_on_the_results": {"notes": ["The conductivity isn't settled, since the fitted force constants miss the cubic forces by 25.1%, where the limit is 25%. That is a failure of the fit, which in a magnet or a metal can come of the electrons changing their state as the atoms move.", "Its phonons' widths are on average 13.1% of their frequencies, where we trust this perturbation theory only up to 8%. Without four-phonon scattering, whose calculated rates are unsure once they are so high, the mean width would be 8.6%. The solution itself came to 0.60 W/(m K), as a mean over directions. That and the figures below may be far off, and count as no values. In our tests, crystals that were too anharmonic mostly came out at 0.4 to 0.9 times their measured conductivities, but CuI at 4 times. The force constants were fitted to the forces in 70 randomly displaced supercells, without the long-range forces of Born charges, which need a gap.", "By direction, the solution came to 0.61 W/(m K) along a, 0.61 along b and 0.60 along c.", "The heat capacity is 2.21 MJ/(m³ K). In displacements as large as classical thermal motion's, the cubic forces are 17% of the harmonic ones. The strongest bonds set that figure, which says little of a loosely held atom. Over all the modes, most of which carry little heat, the phonons' widths are on average 13.1% of their frequencies, and would be 8.6% without four-phonon scattering. Four-phonon collisions make 33% of the scattering of those that carry the heat.", "Half of the heat is carried by phonons below 38 cm⁻¹, and nine tenths below 340, in a spectrum that reaches 625 and whose widest gap runs from 381 to 430. Half is carried by free paths of over 0.47 nm, in modes that hold 2.9% of the heat capacity. Half is carried by phonons that are faster than 1.1 km/s, and half by those that live longer than 0.83 ps. These medians follow whichever modes still carry the heat, so more scattering can raise them.", "By frequency, in steps of 100 cm⁻¹ from zero, the shares of the heat are 63, 13, 11, 5, 3 and 4%, with 1% above 600. By branch, counted from the lowest at each wavevector, the first 6 carry 14, 23, 11, 1, 1 and 1%, and the other 93 together 48%.", "These are the 8 modes with the largest shares of the heat on this mesh of 150 wavevectors, each with its number of equivalent wavevectors, its frequency, speed and lifetime, and their joint share: branch 2 at q = (1/3, 0, −1/5), ×2, 17 cm⁻¹, 2.1 km/s, 6.9 ps, 5.3%; branch 3 at q = (0, 1/5, 0), ×2, 19 cm⁻¹, 2.5 km/s, 4.2 ps, 3.8%; branch 1 at q = (0, 0, 1/5), ×2, 15 cm⁻¹, 1.5 km/s, 6.9 ps, 3.3%; branch 2 at q = (1/3, 1/5, −1/5), ×4, 19 cm⁻¹, 1.7 km/s, 3.4 ps, 2.8%; branch 1 at q = (0, 1/5, 0), ×2, 9 cm⁻¹, 1.5 km/s, 7.6 ps, 2.3%; branch 2 at q = (0, 1/5, 1/5), ×4, 22 cm⁻¹, 1.7 km/s, 2.5 ps, 2.3%; branch 2 at q = (0, 0, 1/5), ×2, 19 cm⁻¹, 2.0 km/s, 2.5 ps, 2.0%; branch 3 at q = (0, 0, 1/5), ×2, 23 cm⁻¹, 2.1 km/s, 1.9 ps, 1.8%. The modes nearest Γ also stand for the longer waves that the mesh misses, so their shares, and those of the lowest frequencies, depend on the mesh. The four-phonon rates are sampled at random, so the lifetime and share of a mode that is scattered mostly that way can be far off.", "It would be 11% higher without four-phonon scattering, the same with one isotope of each element, and the same by relaxation times. Tunnelling between modes gives 82% of it, or 0.50 W/(m K), which is left out of the shares of the heat above. Our own correction for the longest sound waves, which phono3py's mesh samples poorly, gives 2% of the conductivity. In grains of 100 nm, whose walls scatter every phonon, it is 0.60 W/(m K), or 100% as much. That includes 0.50 W/(m K) of tunnelling, which was calculated again with the walls' scattering added to the modes' widths. Of the heat in those grains, tunnelling aside, half is carried below 44 cm⁻¹ and nine tenths below 344, and the lowest three branches carry 47%. Tunnelling isn't calculated again for the mean values without four-phonon scattering and with one isotope of each element, but is held at 0.50 W/(m K).", "By the fitted force constants, the lowest optical mode at Γ is 34 cm⁻¹, with 88% of its kinetic energy on Bi (40% on Bi6 and 21% on Bi2) and 12% on O; and the lowest mode of the waves that double the cell, at the zone-boundary point q = (1, 0, 0), is 19 cm⁻¹, with 92% of its kinetic energy on Bi (39% on Bi6 and 15% on Bi1). Under 40 cm⁻¹ the fit can be off by tens of cm⁻¹, and can hide a weak instability. A mode can be low because its atoms are heavy, so these shares needn't show which atom is held most loosely.", "At 300 K its phonons are strongly damped. Heat then also shifts their frequencies, which is left out, and can change the value by a third or more.", "A separate calculation of its harmonic spectrum, by frozen waves, found no imaginary mode at its own wavevectors.", "The remaining notes are on the crystal's structure and ground state.", "The crystal's relaxation began in space group I23 with 33 atoms in the primitive cell, and didn't keep that symmetry."]}, "run_times": {"this_property": ["Drawing of randomly displaced supercells: 16 s on 4 vCPUs (AMD EPYC).", "r²SCAN+U single point, 34 runs (330 atoms, spin-polarised): from 9.3 min (6 k-points) to 18 min (9 k-points) on 32 vCPUs (AMD EPYC), summing to 7.2 h.", "r²SCAN+U single point, 40 runs (spin-polarised): from 5.3 min (198 atoms, 6 k-points) to 15 min (264 atoms, 2×2×2 k-mesh) on 16 vCPUs (AMD EPYC), summing to 7.7 h.", "phono3py and FourPhonon, phonon Boltzmann transport with three-phonon scattering and randomly sampled four-phonon processes, after a fit of force constants to given forces (33 atoms, 150 three-phonon q-points): 27 min on 32 vCPUs (AMD EPYC).", "Together these used 369 vCPU-hours."]}}